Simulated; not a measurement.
{"formula": "BaMnO(BO3)", "space_group": "Pnma", "property": "band gap", "method": {"name": "HSE06, without phonons or spin–orbit coupling", "program": "dft", "known_error": "In our tests on 44 magnetic insulators of 3d metals, HSE06 missed the measured gap, mostly an edge of absorption, by 0.7 eV on average, and was usually too wide."}, "notes": ["Excitations within a partly filled d shell can absorb light far below this gap.", "The remaining notes are on the crystal's structure and ground state.", "r²SCAN+U can choose the wrong magnetic order, or give one to a crystal that really has none."], "caution": "The crystal's structure or ground state is in some doubt; see the notes after the results.", "values": {"band_gap_eV": 3.43, "gap_type": "direct", "valence_top_at": "Γ", "conduction_bottom_at": "Γ", "least_direct_gap_eV": 3.43, "sizes_of_the_largest_moments_within_atomic_spheres_μB": {"Mn": 3.28}}, "structure": {"cell": {"a": 6.45, "b": 6.137, "c": 9.028}, "sites": [["Ba", "4c", 0.0111, 0.25, 0.3693], ["Mn", "4a", 0, 0, 0], ["B", "4c", 0.2876, 0.25, 0.7414], ["O", "4c", 0.2477, 0.25, 0.8909], ["O", "4c", 0.406, 0.25, 0.4035], ["O", "8d", 0.1924, 0.5532, 0.1666]], "relaxed_in": "r²SCAN+U (U = 1.7 eV on Mn)", "starting_structure": "a guess, made by putting other elements into another crystal's structure, and relaxing or resizing it with learned potentials"}, "ground_state": {"method": "r²SCAN+U", "program": "dft", "energy_above_hull_meV_per_atom": 0, "band_gap_eV": 1.98, "magnetic_order": "ferromagnetic", "kind_of_order_is_decided_in_this_method": false}, "notes_on_the_results": {"notes": ["Both edges belong to the majority spin.", "The remaining notes are on the crystal's structure and ground state.", "The magnetic order is undecided, since the lowest states are too close to rank with confidence.", "The gap depends on the order: in r²SCAN+U and on the same k-points, another state, with opposed spins and no net moment, has a gap that is 0.19 eV wider."]}, "run_times": {"this_property": ["HSE06 single point with band energies (28 atoms, 24 k-points, bands at 4 k-points, spin-polarised): 78 s on 16 vCPUs (AMD EPYC)."]}}